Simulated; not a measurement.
{"property": "adsorption energy beyond DFT", "adsorbate": "SiCl4", "adsorbate_name": "silicon tetrachloride", "adsorbate_formula": "Cl4Si", "surface": "bare Ir(111)", "series": ["Adsorption of the chlorosilanes on bare Ir(111), changing the number of Cl", "Adsorption of the methylchlorosilanes on bare Ir(111), changing the number of Cl", "Adsorption of the compounds SiX4 on bare Ir(111), changing the ligands", "Adsorption of the compounds MCl4 on bare Ir(111), changing the central atom M", "Adsorption of SiCl4 on the close-packed faces of bare metals, changing the metal"], "definition": "The energy of the slab with one adsorbate, less those of the relaxed clean slab and the free adsorbate, so that a negative one means binding. It has no zero-point, thermal or spin–orbit term.", "slab": "The slab was cut from the bulk crystal, with 4 atomic layers. The lowest 2 are held at the bulk's places. Its cell has 64 Ir, and one adsorbate on one side, which is 0.98 per nm².", "structures": "A value beyond DFT is from single points on r²SCAN+rVV10's lattice and structures, and not at its own minimum. The structure with the adsorbate is the lowest found in which it stays whole, from poses that learned potentials proposed. Its Si is bonded to 1 Ir of the surface; 3 of its Cl are each bonded to 1 Ir of the surface.", "methods": {"RPA": "Exact exchange and the RPA's correlation on PBEsol's orbitals, with PAW, cutoffs of 570 eV for the orbitals and 200 eV for the response, and the DFT code's own corrections for that cutoff and for the mesh. It takes the whole slab, without spin, in a cell 24 Å high, with a shifted 2×2 mesh, and the free adsorbate in a box. The slab has Fermi–Dirac smearing of 0.1 eV.", "the functionals": "Plane-wave PAW DFT, with a dipole correction and Gaussian smearing of 0.2 eV, extrapolated to none. r²SCAN+rVV10 relaxed the slabs at a cutoff of 570 eV with a shifted 2×2 mesh, and their energies are single points with a shifted 3×3 mesh. rev-vdW-DF2 and vdW-DF2 each relaxed the lowest structure and its references again, with no search of its own (so a looser form may be lower in it) and with the slab scaled to its own lattice, at 510 eV (570 for vdW-DF2). The free adsorbate is in a box, at Γ with 0.01 eV of smearing. The DFT code's cutoffs are the middle of a smooth edge, and its single points have its search for lower electronic states. The slab's runs have no spin."}, "known_errors": {"beyond DFT": "This sort of face and adsorbate is unchecked against measurements. Against 16 measured energies of NH₃ and small organic molecules on Cu, Ag, Au and Pt, RPA erred by 0.12 eV (18%) on average, and missed our marks for changes between like cases; r²SCAN+rVV10 erred by 0.22 eV (31%) in the same cases. In tests of convergence alone, a finer mesh or a higher response cutoff moved the RPA by 0.01 eV (1%) on average.", "the functionals": "Against 16 measured energies of NH₃ and small organic molecules on Cu, Ag, Au and Pt, r²SCAN+rVV10 failed our check. It missed them by 0.22 eV on average (31% of their mean), always binding too strongly, and changes between like cases by 0.22 eV (42%). The other methods' errors in the energies were 11% in rev-vdW-DF2, 34% in vdW-DF2 and 55% in RPBE (4 cases). None of those adsorbates had Cl or Si. Against the RPA on its own structures, on Cu, Ru, Mo and TiN, r²SCAN+rVV10 bound molecules more strongly by 0.42 eV on average (44%, in 38 cases), and atoms and radicals by 0.45 eV (12%, in 17). rev-vdW-DF2 did so by 21% and 13%. In 70 random cases, two searches that were at least as thorough as this one differed by over 0.05 eV in five (by up to 1.2 eV, or about 50%), and in a sixth only one of them found a minimum with the molecule whole. So a lower structure is missed in a few per cent or more. In 25 cases, 1.3 to 2 times the area moved the energy by 0.02 eV on average (1%), and 0.19 at most. On ten metallic faces two more held layers moved CO's and O's energies by 0.06 eV on average (2%), and by 0.13 at most. "}, "notes": ["In r²SCAN+rVV10 the search also met a lower product of a reaction, so the whole adsorbate is at best metastable."], "doubts": ["Some of these results are doubtful; see the notes after them."], "adsorption_energy_eV": {"RPA": -0.37}, "structure": {"about": "In Å, from the slab's nearest atom, with z along the outward normal.", "cell_ang": [[10.844, 0.0, 0.0], [-5.422, 9.391, 0.0], [0.0, 0.0, 28.0]], "adsorbate": ["Si -0.01 0.00 2.33", "Cl 0.00 0.00 4.41", "Cl -2.35 0.01 2.41", "Cl 1.16 2.04 2.41", "Cl 1.16 -2.05 2.41"], "nearest_atoms_of_the_slab": ["Ir 0.00 0.00 0.00", "Ir 1.36 -2.35 0.02", "Ir 1.36 2.35 0.02", "Ir -2.71 -0.01 0.02", "Ir -1.37 -2.39 -0.07", "Ir -1.39 2.38 -0.08", "Ir 2.75 0.00 -0.08", "Ir 0.00 4.71 -0.06", "Ir -0.01 -4.71 -0.06", "Ir -4.08 2.36 -0.06", "Ir -4.08 -2.36 -0.06", "Ir 4.08 2.35 -0.06", "Ir 4.08 -2.35 -0.06"]}, "notes_on_the_results": {"doubts": ["A value beyond DFT lies unusually far from the other methods', or has an unusually large counterpoise correction, so a fault in its runs can't be ruled out."]}, "run_times": ["the RPA on PBEsol's orbitals, in the DFT code, 2 runs (64 to 69 atoms): 188 to 196 s each on one H200.", "the RPA on PBEsol's orbitals, for the free adsorbate, in the DFT code (5 atoms): 21 s on one H100."]}